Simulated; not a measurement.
{"title": "Ga in place of Si, by its depth in Si(001)-2×1", "sort": "surface segregation", "process": "epitaxy on Si from the vapour, or its doping, pretreatment or contamination", "equation": "Ga (deep) + Si (shallow) → Ga (shallow) + Si (deep)", "surface": "Si(001)-2×1: rows of dimers, eight to a cell. It is clean.", "series": [{"series": "surface segregation, as the dopant changes (crystal: Si; face: (001)-2×1; cover: none)", "what_changes": "the dopant", "here": "Ga"}, {"series": "surface segregation, as the crystal changes (dopant: Ga; face: (001)-2×1; cover: none)", "what_changes": "the crystal", "here": "Si"}, {"series": "surface segregation, as the face changes (dopant: Ga; crystal: Si; cover: none)", "what_changes": "the face", "here": "(001)-2×1"}, {"series": "surface segregation, as the cover changes (dopant: Ga; crystal: Si; face: (001)-2×1)", "what_changes": "the cover", "here": "none"}, {"series": "surface segregation, as the strain changes (dopant: Ga; crystal: Si; face: (001)-2×1; cover: none)", "what_changes": "the strain", "here": "none"}, {"series": "surface segregation, as the top layers change (dopant: Ga; crystal: Si; face: (001)-2×1; cover: none)", "what_changes": "the top layers", "here": "the crystal's own"}], "method": {"slab": "The slab has 14 atomic layers, and was built at the bulk's r²SCAN+rVV10 lattice constants. Its lowest two layers are held, as is the underside's ending of H. The top's reconstruction and cover were chosen, and weren't tested against others. The dopant was relaxed from the lattice's sites. No other form, such as an interstitial, was searched for. For this record DFT relaxed all but the 64 held atoms of the slab's 256 (GaSi₂₂₃H₃₂), in a periodic cell of 15.37 by 15.37 Å at 90° (2.36 nm²) that is 32.5 Å high.", "dft": "Plane-wave PAW DFT in our DFT code, with a cutoff of 510 eV (around which the plane waves fade out), the single k-point (0.25, 0.25), Gaussian smearing of 0.02 eV and a dipole correction. Structures were converged on r²SCAN+rVV10's own forces, to 0.03 eV/Å unless a doubt says otherwise, by our optimiser, in which a learned potential only chooses the next point. Each energy is then a single point with a search for lower electronic states, magnetic ones included. The values in HSE06-D3(BJ), rev-vdW-DF2 and RPBE are such single points on r²SCAN+rVV10's structures, and not those methods' own minima or saddles. RPBE has no dispersion term, so can put a state that dispersion binds, as it does a large adsorbed molecule, far too high. The values on a finer k-mesh are single points on the same structures.", "search": "Each slab was relaxed by DFT from the built lattice, with no search for rebuilt forms, so a lower form may exist. DFT also began from forms that like cases had found.", "warnings": "The optimiser's points go through the program's interface for dynamics, which can warn of a trajectory's energy whenever the search jumps to an unrelated structure. A real change of electronic state at a given structure shows against its single point, and is then listed as a doubt."}, "known_errors": ["This sort of step missed our check against measurements. Against 6 measured segregation enthalpies on Si(001) and Ge(001), r²SCAN+rVV10 was off by 0.29 eV on average (53% of their mean size), and too low in 4. On the same structures the error was 0.30 eV (53%) in HSE06-D3(BJ), 0.26 eV (47%) in rev-vdW-DF2, 0.28 eV (51%) in RPBE. Of 9 differences over 0.3 eV between those cases, r²SCAN+rVV10 had the right sign in 8, and was off by 0.39 eV (72%) on average. The references are all one laboratory's, from growth that may not have reached equilibrium, and no compound was checked.", "On our structures, mostly of non-metals, VASP's single points repeated 133 of r²SCAN+rVV10's barriers to 0.008 eV on average (1% of their mean size), and 159 reaction energies to 0.012 eV (1%). A finer k-mesh moved such values by under 0.01 eV on average (under 1%), and by 0.17 eV at most.", "Segregation energies can depend more on the k-mesh than that average, where the dopant gives a carrier. A dopant can also give its carrier to the surface's own states, and its energy then needn't have levelled off by the deep reference's layer.", "Energies are electronic ones, extrapolated to no smearing, with no zero-point, thermal or entropy terms and no spin–orbit coupling. They hold for this slab and coverage, and the slab's size wasn't varied for this case."], "doubts": ["Some of these results are doubtful; see the notes after them."], "values": [{"quantity": "segregation energy to the top atomic layer", "definition": "The neutral slab's energy with the Ga atom there, less that with it in the ninth atomic layer, so it's negative where the shallower site is favoured. There is one Ga atom to 236 Å² of the face, so neither state is the dilute bulk's. A state whose carrier was spread out was also relaxed from the structure and moments of one in which it's trapped.", "eV": {"r²SCAN+rVV10": -1.23, "HSE06-D3(BJ)": -1.4, "rev-vdW-DF2": -1.05, "RPBE": -1.1, "r²SCAN+rVV10 on a finer k-mesh": -1.21}, "agreement": "The slab's 3 methods with dispersion agree on the sign, and span 0.35 eV, or 28% of r²SCAN+rVV10's value. RPBE, without dispersion, has the same sign as r²SCAN+rVV10."}, {"quantity": "segregation energy to the second atomic layer", "definition": "As for the value before, at this site.", "eV": {"r²SCAN+rVV10": -0.63, "HSE06-D3(BJ)": -0.8, "rev-vdW-DF2": -0.5, "RPBE": -0.49, "r²SCAN+rVV10 on a finer k-mesh": -0.6}, "agreement": "The slab's 3 methods with dispersion agree on the sign, and span 0.30 eV, or 48% of r²SCAN+rVV10's value. RPBE, without dispersion, has the same sign as r²SCAN+rVV10."}, {"quantity": "segregation energy to the third atomic layer (between the dimer rows)", "definition": "As for the value before, at this site.", "eV": {"r²SCAN+rVV10": -0.43, "HSE06-D3(BJ)": -0.6, "rev-vdW-DF2": -0.31, "RPBE": -0.32, "r²SCAN+rVV10 on a finer k-mesh": -0.4}, "agreement": "The slab's 3 methods with dispersion agree on the sign, and span 0.29 eV, or 67% of r²SCAN+rVV10's value. RPBE, without dispersion, has the same sign as r²SCAN+rVV10."}, {"quantity": "segregation energy to the third atomic layer (under a dimer row)", "definition": "As for the value before, at this site.", "eV": {"r²SCAN+rVV10": -0.64, "HSE06-D3(BJ)": -0.75, "rev-vdW-DF2": -0.5, "RPBE": -0.51, "r²SCAN+rVV10 on a finer k-mesh": -0.62}, "agreement": "The slab's 3 methods with dispersion agree on the sign, and span 0.25 eV, or 39% of r²SCAN+rVV10's value. RPBE, without dispersion, has the same sign as r²SCAN+rVV10."}, {"quantity": "segregation energy to the fourth atomic layer (between the dimer rows)", "definition": "As for the value before, at this site.", "eV": {"r²SCAN+rVV10": -0.28, "HSE06-D3(BJ)": -0.44, "rev-vdW-DF2": -0.17, "RPBE": -0.17, "r²SCAN+rVV10 on a finer k-mesh": -0.25}, "agreement": "The slab's 3 methods with dispersion agree on the sign, and span 0.27 eV, or 96% of r²SCAN+rVV10's value. RPBE, without dispersion, has the same sign as r²SCAN+rVV10."}, {"quantity": "segregation energy to the fourth atomic layer (under a dimer row)", "definition": "As for the value before, at this site.", "eV": {"r²SCAN+rVV10": -0.36, "HSE06-D3(BJ)": -0.34, "rev-vdW-DF2": -0.05, "r²SCAN+rVV10 on a finer k-mesh": -0.32}}, {"quantity": "segregation energy to the sixth atomic layer", "definition": "As for the value before, at this site.", "eV": {"r²SCAN+rVV10": -0.09, "HSE06-D3(BJ)": -0.21, "rev-vdW-DF2": 0.0, "RPBE": 0.0, "r²SCAN+rVV10 on a finer k-mesh": -0.06}, "agreement": "The slab's 3 methods with dispersion span 0.21 eV."}], "notes": ["HSE06-D3(BJ)'s values are less sure, since the program warned of the state “Ga in the top atomic layer”, the state “Ga in the second atomic layer”, the state “Ga in the third atomic layer (between the dimer rows)”, the state “Ga in the third atomic layer (under a dimer row)”, the state “Ga in the fourth atomic layer (between the dimer rows)”, the state “Ga in the fourth atomic layer (under a dimer row)”, the state “Ga in the sixth atomic layer” and the state “Ga in the ninth atomic layer” (dispersion reference change, gap may close)."], "states": {"about": "All of these are r²SCAN+rVV10's, unless a key names another method. An atom's number is its place in the cell, and a bonded neighbour is any atom within about 1.3 times the sum of the covalent radii, which at a saddle can be a mere contact. Bader's charges are left out where their basins were doubtful, and on a slab with covalent bonds between like atoms, where their signs can mislead. Löwdin's are on another scale, and are too positive by the electrons that their orbitals miss, as their mean shows. Atoms' moments are Hirshfeld's. A slab's gap and edges are those of the whole thin slab at its k-points, surface states and underside included, so they aren't the material's own. Those points omit Γ, so they can overstate even the slab's gap, and serve only to compare states. The dipole is the whole cell's, and is positive where its positive end is on top.", "each": [{"state": "Ga in the top atomic layer", "formula": "GaSi₂₂₃H₃₂", "forms_relaxed_by_dft": 2, "bonded_neighbours_Å": {"Ga11": "Si23 2.38, Si27 2.38, Si12 2.39"}, "loewdin_charges_e": {"Ga11": 0.08, "mean of all atoms": 0.04}, "moments_muB": {"cell": 1.0, "Si12": 0.57}, "gap_eV": {"r²SCAN+rVV10": 0.51, "HSE06-D3(BJ)": 0.88}, "band_edges_from_the_vacuum_eV": {"r²SCAN+rVV10": {"highest_filled": -5.16, "lowest_empty": -4.65}, "HSE06-D3(BJ)": {"highest_filled": -5.31, "lowest_empty": -4.43}}, "dipole_e_Å": -0.22, "positions_Å": "Ga11 8.67 7.69 24.23; Si12 11.04 7.69 24.50; Si23 7.73 5.71 23.30; Si27 7.73 9.66 23.30"}, {"state": "Ga in the second atomic layer", "formula": "GaSi₂₂₃H₃₂", "forms_relaxed_by_dft": 5, "bonded_neighbours_Å": {"Ga23": "Si7 2.32, Si11 2.34, Si38 2.37, Si39 2.61"}, "loewdin_charges_e": {"Ga23": -0.2, "mean of all atoms": 0.04}, "moments_muB": {"cell": 1.0, "Si8": 0.47}, "gap_eV": {"r²SCAN+rVV10": 0.48, "HSE06-D3(BJ)": 0.82}, "band_edges_from_the_vacuum_eV": {"r²SCAN+rVV10": {"highest_filled": -5.14, "lowest_empty": -4.66}, "HSE06-D3(BJ)": {"highest_filled": -5.28, "lowest_empty": -4.46}}, "dipole_e_Å": -0.23, "positions_Å": "Si7 8.66 3.94 24.05; Si11 8.76 7.80 24.11; Ga23 7.55 5.89 23.48; Si38 5.67 5.79 22.04; Si39 9.63 5.68 21.91"}, {"state": "Ga in the third atomic layer (between the dimer rows)", "formula": "GaSi₂₂₃H₃₂", "forms_relaxed_by_dft": 2, "bonded_neighbours_Å": {"Ga38": "Si22 2.40, Si23 2.40, Si58 2.40, Si54 2.41"}, "loewdin_charges_e": {"Ga38": -0.24, "mean of all atoms": 0.04}, "moments_muB": {"cell": 1.0, "Si7": 0.45}, "gap_eV": {"r²SCAN+rVV10": 0.3, "HSE06-D3(BJ)": 0.59}, "band_edges_from_the_vacuum_eV": {"r²SCAN+rVV10": {"highest_filled": -5.16, "lowest_empty": -4.86}, "HSE06-D3(BJ)": {"highest_filled": -5.31, "lowest_empty": -4.72}}, "dipole_e_Å": -0.14, "positions_Å": "Si22 3.70 5.90 23.42; Si23 7.74 5.76 23.36; Ga38 5.70 5.78 22.09; Si54 5.73 3.84 20.67; Si58 5.79 7.71 20.67"}, {"state": "Ga in the third atomic layer (under a dimer row)", "formula": "GaSi₂₂₃H₃₂", "forms_relaxed_by_dft": 2, "bonded_neighbours_Å": {"Ga39": "Si55 2.38, Si59 2.44, Si24 2.53, Si23 2.53, Si8 2.90"}, "loewdin_charges_e": {"Ga39": -0.14, "mean of all atoms": 0.04}, "moments_muB": {"cell": 1.0, "Si7": 0.43}, "gap_eV": {"r²SCAN+rVV10": 0.47, "HSE06-D3(BJ)": 0.79}, "band_edges_from_the_vacuum_eV": {"r²SCAN+rVV10": {"highest_filled": -5.14, "lowest_empty": -4.67}, "HSE06-D3(BJ)": {"highest_filled": -5.25, "lowest_empty": -4.47}}, "dipole_e_Å": -0.22, "positions_Å": "Si8 10.74 3.99 24.03; Si23 7.60 5.77 23.46; Si24 11.59 6.02 23.48; Ga39 9.62 5.66 21.93; Si55 9.55 3.81 20.43; Si59 9.67 7.65 20.51"}, {"state": "Ga in the fourth atomic layer (between the dimer rows)", "formula": "GaSi₂₂₃H₃₂", "forms_relaxed_by_dft": 2, "bonded_neighbours_Å": {"Ga58": "Si74 2.39, Si38 2.40, Si42 2.41, Si75 2.41"}, "loewdin_charges_e": {"Ga58": -0.24, "mean of all atoms": 0.04}, "moments_muB": {"cell": 1.0, "Si9": 0.45}, "gap_eV": {"r²SCAN+rVV10": 0.27, "HSE06-D3(BJ)": 0.55}, "band_edges_from_the_vacuum_eV": {"r²SCAN+rVV10": {"highest_filled": -5.13, "lowest_empty": -4.86}, "HSE06-D3(BJ)": {"highest_filled": -5.28, "lowest_empty": -4.73}}, "dipole_e_Å": -0.06, "positions_Å": "Si38 5.80 5.73 22.10; Si42 5.80 9.64 22.10; Ga58 5.73 7.69 20.70; Si74 3.87 7.69 19.19; Si75 7.61 7.69 19.19"}, {"state": "Ga in the fourth atomic layer (under a dimer row)", "formula": "GaSi₂₂₃H₃₂", "forms_relaxed_by_dft": 6, "bonded_neighbours_Å": {"Ga59": "Si76 2.43, Si75 2.46, Si12 2.47, Si43 2.96, Si39 2.97"}, "loewdin_charges_e": {"Ga59": -0.13, "mean of all atoms": 0.04}, "moments_muB": {"cell": 1.0, "Si4": 0.54}, "gap_eV": {"r²SCAN+rVV10": 0.39, "HSE06-D3(BJ)": 0.69}, "band_edges_from_the_vacuum_eV": {"r²SCAN+rVV10": {"highest_filled": -5.04, "lowest_empty": -4.65}, "HSE06-D3(BJ)": {"highest_filled": -5.13, "lowest_empty": -4.44}}, "dipole_e_Å": -0.22, "positions_Å": "Si12 10.18 7.69 23.27; Si39 9.54 5.07 22.23; Si43 9.53 10.30 22.23; Ga59 9.67 7.69 20.85; Si75 7.68 7.69 19.41; Si76 11.55 7.69 19.30"}, {"state": "Ga in the sixth atomic layer", "formula": "GaSi₂₂₃H₃₂", "forms_relaxed_by_dft": 2, "bonded_neighbours_Å": {"Ga87": "Si102 2.37, Si75 2.38, Si103 2.38, Si71 2.39"}, "loewdin_charges_e": {"Ga87": -0.25, "mean of all atoms": 0.04}, "moments_muB": {"cell": 1.0, "Si4": 0.43}, "gap_eV": {"r²SCAN+rVV10": 0.21, "HSE06-D3(BJ)": 0.46}, "band_edges_from_the_vacuum_eV": {"r²SCAN+rVV10": {"highest_filled": -5.07, "lowest_empty": -4.86}, "HSE06-D3(BJ)": {"highest_filled": -5.2, "lowest_empty": -4.74}}, "dipole_e_Å": 0.06, "positions_Å": "Si71 7.59 3.82 19.22; Si75 7.65 7.71 19.23; Ga87 7.66 5.77 17.85; Si102 5.76 5.76 16.44; Si103 9.63 5.76 16.51"}, {"state": "Ga in the ninth atomic layer", "formula": "GaSi₂₂₃H₃₂", "forms_relaxed_by_dft": 3, "bonded_neighbours_Å": {"Ga139": "Si123 2.37, Si122 2.37, Si151 2.38, Si155 2.38"}, "loewdin_charges_e": {"Ga139": -0.25, "mean of all atoms": 0.04}, "gap_eV": {"r²SCAN+rVV10": 0.0, "HSE06-D3(BJ)": 0.09}, "dipole_e_Å": -0.11, "positions_Å": "Si122 5.74 7.69 15.11; Si123 9.62 7.68 15.17; Ga139 7.70 7.69 13.77; Si151 7.70 5.75 12.39; Si155 7.69 9.62 12.39"}]}, "notes_on_the_results": {"doubts": ["In the deep reference the dopant's carrier is spread out, while with the dopant in some shallower sites it's trapped on one other atom. Those values include that trapping, which a hybrid tends to favour.", "The slab is bonded otherwise in the state “Ga in the fourth atomic layer (under a dimer row)” than in “Ga in the ninth atomic layer” (Si7–Si39, Si12–Ga59 and Si15–Si43 formed), so the energy between them includes that rebuilding."]}, "run_times": ["a run of our DFT code that needed more memory, 24 runs (256 atoms): 686 to 5,101 s each on 16 vCPUs (AMD EPYC, AMD EPYC 9755, Intel Xeon).", "r²SCAN+rVV10 relaxation in our DFT code, with the learned potential PET-MAD choosing the steps, 24 runs (256 atoms): 396 to 5,170 s each on 32 vCPUs (AMD EPYC, AMD EPYC 9755, Intel Xeon).", "r²SCAN+rVV10 single point in our DFT code, with a search for lower electronic states, 24 runs (256 atoms): 282 to 3,148 s each on 16 vCPUs (AMD EPYC, AMD EPYC 9755, Intel Xeon, Intel Xeon Platinum 8488C).", "rev-vdW-DF2 single point in our DFT code, with a search for lower electronic states, 8 runs (256 atoms): 198 to 601 s each on 16 vCPUs (AMD EPYC, AMD EPYC 9755, Intel Xeon, Intel Xeon 6975P-C).", "RPBE single point in our DFT code, with a search for lower electronic states, 8 runs (256 atoms): 131 to 1,197 s each on 16 vCPUs (AMD EPYC, Intel Xeon, Intel Xeon Platinum 8488C).", "HSE06-D3(BJ) single point in our DFT code, with a search for lower electronic states, 6 runs (256 atoms): 924 to 1,530 s each on 32 vCPUs (AMD EPYC 9755, Intel Xeon).", "r²SCAN+rVV10 single point in our DFT code, with a search for lower electronic states, 7 runs (256 atoms): 784 to 2,165 s each on 60 vCPUs (AMD EPYC, Intel Xeon).", "HSE06-D3(BJ) single point in our DFT code, with a search for lower electronic states, 2 runs (256 atoms): 33 to 40 s each on one H100.", "a run of our DFT code that needed more memory (256 atoms): 1,029 s on 60 vCPUs (Intel Xeon).", "r²SCAN+rVV10 single point in our DFT code, with a search for lower electronic states (256 atoms): 1,742 s on 32 vCPUs (Intel Xeon)."]}